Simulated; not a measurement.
{"formula": "LuNi2Ge2", "space_group": "I4/mmm", "property": "relaxed structure and formation energy", "method": {"name": "r²SCAN", "program": "dft", "known_error": "On alloys and other crystals with few anions or none in our tests, it missed measured formation enthalpies by 0.05 eV per atom and volumes by 1.5% on average. Its competing phases and elements may have used one too. Put on one zero, their energies agreed within 0.13 meV per atom in nine of ten, but about one magnetic run in fifty ended in another state."}, "notes": ["A learned potential took the relaxation's first steps, and DFT finished it. No distortion of lower symmetry was looked for, except any that an order of spins or orbitals brings, so the crystal may be unstable against one.", "The hull is built from a list of measured and predicted phases of these elements, in the same method. Most of those were relaxed by a learned potential and then loosely by DFT, which in a few left the potential's cell as it was.", "In our tests the cohesive energies of 22 transition metals missed by 0.4 eV per atom on average, and a compound carries its elements' errors in proportion.", "The states at the Fermi level are averaged over about 0.1 eV.", "The formation energy is relative to hcp Lu (ferromagnetic in r²SCAN, unlike the real metal; the moments lower it by about 25 meV per atom), ferromagnetic fcc Ni and diamond Ge.", "Our list of phases has no other structure of this formula, so none was compared."], "values": {"formation_energy_eV_per_atom": -0.65, "energy_above_hull_meV_per_atom": 0, "cohesive_energy_eV_per_atom": 4.93, "band_gap_eV": 0.0, "states_at_fermi_level_per_eV_per_atom": 0.59, "unenhanced_sommerfeld_coefficient_mJ_per_K2_per_mol_of_atoms": 1.39, "density_g_per_cm3": 9.43, "volume_Å3_per_atom": 15.41, "magnetic_order": "none", "dimensions_of_bonding": 3, "is_polar": false, "nearest_neighbours_Å": {"Ni–Ge": 2.32, "Lu–Ge": 3.08}, "neighbours": {"Lu": "8 Ge at 3.08 Å and 8 Ni at 3.14 Å [2 more Ge at 3.61 Å]", "Ni": "4 Ge at 2.32 Å, 4 Ni at 2.82 Å and 4 Lu at 3.14 Å", "Ge": "4 Ni at 2.32 Å, 1 Ge at 2.46 Å and 4 Lu at 3.08 Å [1 more Lu at 3.61 Å]"}, "shortest_distances_of_other_pairs_Å": {"Lu–Lu": 3.99}, "lowest_mixture_of_other_formulas": [{"formula": "LuNi2Ge3", "space_group": "I4/mmm", "share_of_atoms": 0.343, "formation_energy_eV_per_atom": -0.537, "structure_is_by_analogy": true}, {"formula": "LuNi3Ge2", "space_group": "C2/m", "share_of_atoms": 0.343, "formation_energy_eV_per_atom": -0.595, "structure_is_by_analogy": true}, {"formula": "Lu3Ni4Ge4", "space_group": "Immm", "share_of_atoms": 0.314, "formation_energy_eV_per_atom": -0.748, "structure_is_from": "OQMD"}], "energy_above_that_mixture_meV_per_atom": -27}, "structure": {"cell": {"a": 3.99, "c": 9.678}, "sites": [["Lu", "2a", 0, 0, 0], ["Ni", "4d", 0, 0.5, 0.25], ["Ge", "4e", 0, 0, 0.3727]], "relaxed_in": "r²SCAN", "before_relaxation": {"source": "a calculated one from the Materials Project", "space_group": "I4/mmm", "cell": {"a": 3.986, "c": 9.671}, "sites": [["Lu", "2a", 0, 0, 0], ["Ni", "4d", 0, 0.5, 0.25], ["Ge", "4e", 0, 0, 0.3729]]}}, "notes_on_the_results": {"notes": ["The relaxed crystal is itself among the listed phases, one from the Materials Project, and the Materials Project or the COD lists a sample in its space group.", "No lower state came from starting with parallel or opposed spins."]}, "run_times": {"relaxation_and_ground_state": ["r²SCAN single point, 12 runs: from 6 s (5 atoms, 400 k-points, spin-polarised, light settings) to 19 s (10 atoms, 256 k-points, spin-polarised, light settings) on 4 vCPUs (AMD EPYC), summing to 2.1 min.", "r²SCAN relaxation (5 atoms, 512 k-points, 5 steps): 10 s on 4 vCPUs (AMD EPYC).", "r²SCAN single point with band energies (5 atoms, 576 k-points, bands at 284 k-points): 11 s on 4 vCPUs (AMD EPYC).", "Together these used 9.7 vCPU-minutes."]}}